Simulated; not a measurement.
{"formula": "InGa2As3", "space_group": "Cc", "property": "point defect", "of": {"defect": "interstitial As"}, "method": {"name": "r²SCAN+rVV10 supercell at one k-point, searched from several starting structures in PBEsol, corrected for its size, and set against HSE06's band edges", "program": "VASP 6.6.1, with our DFT code for the band edges and the permittivity, and pydefect 0.10.1 for the correction", "known_error": "This sort of defect wasn't checked systematically, but donors' levels deeper than 0.1 eV were 0.4 eV from measured ones on average, and anion vacancies' 0.6 eV; formation energies were 0.5 eV off for Schottky and Frenkel pairs, nearly all in halides, and a like calculation of neutral oxygen vacancies was 0.8 eV off."}, "notes": ["Charges from +1 to −3 were calculated, in a supercell of 48 atoms whose images lie 10.8 Å apart. There, at one mean-value k-point, away from Γ, VASP relaxed 17 defect structures with PBEsol, and then, with r²SCAN+rVV10, the best at each charge that the defect held. A relaxation stops, often at its first step in the second functional, once it is predicted to gain under 4 meV more in the first or 8 meV in the second, and that gain is counted. One that runs out of steps may have up to 50 meV left. The size correction (after Kumagai and Oba) uses a static permittivity of 14.3 to 14.4 by axis.", "Each charge's spin was chosen at a k-point that splits degenerate levels, and in PBEsol unless another came close there, so a higher one may be the true one. Only its likeliest places were calculated, so a lower one may have been missed. Only the nearest neighbours are listed, so longer bonds may be left out."], "caution": "Some of these results are doubtful; see the notes after them.", "structure": {"cell": {"a": 7.085, "b": 12.295, "c": 7.073, "beta": 109.27}, "sites": [["In", "4a", 0, 0.086, 0], ["Ga", "4a", 0.0003, 0.417, -0.0001], ["Ga", "4a", 0.4992, 0.246, -0.0006], ["As", "4a", 0.364, 0.4071, 0.1102], ["As", "4a", 0.3675, 0.2399, 0.6302], ["As", "4a", 0.3918, 0.0817, 0.1321]], "relaxed_in": "r²SCAN+rVV10", "starting_structure": "a calculated one from the Alexandria database"}, "values": {"host_band_gap_eV": 1.01, "stable_charges": [1, 0], "transition_levels": [{"charges": "+1/0", "above_valence_band_eV": 0.66, "below_conduction_band_eV": 0.34}], "formation_energy_with_fermi_level_at_valence_band_top_eV": {"+1": 2.58, "0": 3.24, "-1": 4.27}, "formation_energy_with_fermi_level_in_mid_gap_eV": 3.08, "growth_for_these_energies": {"favours_the_defect": "most", "chemical_potentials_from_elements_at_0_K_eV": {"As": 0.0}, "in_equilibrium_with": ["the phases into which the crystal would decompose, in its place", "elemental As"]}, "opposite_growth": {"chemical_potentials_from_elements_at_0_K_eV": {"As": -0.72}, "in_equilibrium_with": ["the phases into which the crystal would decompose, in its place", "elemental In", "solid InAs from the Materials Project"], "adds_to_formation_energy_eV": 0.72}, "unpaired_electrons": {"+1": 0, "0": 1}, "capture_of_a_carrier": {"charge_before": 0, "captures": "hole", "zero_phonon_line_eV": 0.66, "relaxation_energy_eV": 0.49, "mean_phonon_energy_meV": 11, "huang_rhys_factor": 44.3, "classical_barrier_to_nonradiative_capture_eV": 0.02, "emission_peak_if_radiative_eV": null, "emission_width_at_300_K_eV": null}}, "ground_state": {"method": "r²SCAN+rVV10", "program": "our DFT code", "energy_above_hull_meV_per_atom": 11, "magnetic_order": "none"}, "notes_on_the_results": {"notes": ["Aligned by the mean electrostatic potential, HSE06's valence-band top lies 0.15 eV below r²SCAN+rVV10's, and its conduction-band bottom 0.23 eV above r²SCAN+rVV10's, whose gap is 0.63 eV with the supercell's settings. Unless it is said below, a deep level stays put while those edges move, so its depth changes by that edge's shift.", "No negative state was found to be stable in the gap (though the crossing (0/−1) lies only 0.02 eV inside the conduction band).", "At a charge of 0, with one unpaired electron and 57% of the atoms' spin on one As, it has 1 Ga at 2.32 Å and 1 As at 2.34 Å, and one As atom has moved 0.9 Å away from it. At a charge of +1, it has 1 Ga at 2.32 Å and 2 As at 2.38 to 2.55 Å, and one Ga atom has moved 0.9 Å away from it.", "At a charge of −1 it or the atoms near it can rearrange, but the best such structure that was found misses being stable by 0.02 eV where it comes nearest: it has 2 Ga at 2.39 to 2.68 Å, 1 As at 2.43 Å and 1 In at 2.53 Å, and one As atom has moved 1.3 Å away from it.", "These energies put the crystal 11 meV per atom above its competing phases of other formulas, which is within the functional's error, so it is taken as level with them, which narrows the chemical potentials' range or fixes them.", "At a charge of 0 the defect can capture a hole from the valence-band top, which frees 0.66 eV. The atoms then move, by 8.5 amu^½ Å in mass-weighted distance, and give 0.49 eV to phonons, so the emission peaks at 0.17 eV. Of that relaxation, 0.03 eV is the correction for the cell's size, mostly for the ions' polarisation beyond it. The motion and its forces are only those within the cell. By the forces that set off that motion, the phonons' mean energy is 11 meV, and so the Huang–Rhys factor is 44. That makes the band 0.17 eV wide at half its height in the cold, and 0.38 eV at 300 K. The two states' parabolas cross 0.02 eV up, which is the classical barrier to capture without light. Any error in HSE06's gap passes into these energies. Stiff modes rule the phonons' mean energy, so the Huang–Rhys factor is a lower bound. By these energies so much of what the capture frees goes to phonons that it would hardly give light, so its peak and width are only for information. In our tests in GaN, this method's emission peaks were 0.15 to 0.9 eV too low.", "Not every starting structure settled in the search for a distortion that traps an electron at a charge of +1, so a lower state at a charge of 0 may have been missed.", "With the Fermi level at the valence-band top, the formation energy is 6.73 eV at a charge of −2 and 8.59 eV at −3. By these runs those charges are never stable, and in a larger cell the defect may not keep them.", "The remaining notes are on the crystal's structure and ground state.", "At its size, the gap in r²SCAN+rVV10 is typically 20 to 40% too narrow, by our tests, and can be under half the real one."]}, "run_times": {"this_property": ["Our DFT code, r²SCAN single point, 2 runs (12 atoms): 11 s (36 k-points) and 29 s (135 k-points) on 4 vCPUs (AMD EPYC).", "Our DFT code, r²SCAN single point with band energies (12 atoms, 100 k-points, bands at 150 k-points): 32 s on 16 vCPUs (AMD EPYC).", "Our DFT code, r²SCAN single point with band energies, 2 runs (12 atoms): 19 s (4×4×4 k-mesh, bands at 4 k-points) and 25 s (100 k-points, bands at 5 k-points) on 4 vCPUs (AMD EPYC).", "Our DFT code, HSE06 single point with band energies (12 atoms, 4×4×4 k-mesh, bands at 2 k-points): 3.1 min on 16 vCPUs (AMD EPYC).", "Our DFT code, r²SCAN DFPT Γ-point phonons, permittivity and Born charges with their ground state (12 atoms, 135 k-points, further k-points of its own for the field's response): 3.8 min on 16 vCPUs (AMD EPYC).", "pydefect, finite-size charge corrections, 21 runs: 2 to 3 s each on 4 vCPUs (AMD EPYC), summing to 50 s.", "Its runs, timed or not, include those on the perfect crystal, and any on an element, but not those behind its hull of competing phases."]}}